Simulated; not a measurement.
{"formula": "Ba2PdPt4Sn3", "space_group": "P-4m2", "property": "relaxed structure and formation energy", "method": {"name": "r²SCAN", "program": "our DFT code", "known_error": "On alloys and other crystals with few anions or none in our tests, it missed measured formation enthalpies by 0.05 eV per atom and volumes by 1.5% on average. Its competing phases and elements may have used any of our builds. Put on one zero, their energies agreed within 0.13 meV per atom in nine of ten, but about one magnetic run in fifty ended in another state."}, "notes": ["A learned potential took the relaxation's first steps, and DFT finished it. No distortion of lower symmetry was looked for, except any that an order of spins or orbitals brings, so the crystal may be unstable against one.", "The values with spin–orbit coupling rest on a further run, with no atom moved. All the others leave it out. In our tests on six compounds, our DFT code and VASP differed by 0.01 eV per atom on average in the coupling's effect on the formation energy.", "The hull is built from a list of measured and predicted phases of these elements, in the same method. Most of those were relaxed by a learned potential and then loosely by DFT, which in a few left the potential's cell as it was.", "In our tests the cohesive energies of 22 transition metals missed by 0.4 eV per atom on average, and a compound carries its elements' errors in proportion.", "The states at the Fermi level are averaged over about 0.1 eV.", "A label such as Pt1 counts that element's sites, in the structure's order.", "The formation energy is relative to bcc Ba, fcc Pd (ferromagnetic in r²SCAN, unlike the real metal; the moments lower that metal by about 10 meV per Pd atom), fcc Pt and grey Sn.", "Our list of phases has no other structure of this formula, so none was compared.", "r²SCAN puts grey tin, the reference for Sn, about 0.1 eV per atom too far below white tin, the metal (against the real difference in Mehl et al., arXiv:2010.07168). So a metal's formation energy can be about 0.1 eV too high for each Sn atom, as our fit to measured intermetallics also finds, with a wide scatter. That changes its energy above the hull only where elemental Sn is a competing phase."], "structure": {"cell": {"a": 4.636, "c": 10.937}, "sites": [["Ba", "2g", 0, 0.5, 0.2428], ["Pd", "1a", 0, 0, 0], ["Pt", "1c", 0.5, 0.5, 0.5], ["Pt", "1d", 0, 0, 0.5], ["Pt", "2g", 0, 0.5, 0.8667], ["Sn", "1b", 0.5, 0.5, 0], ["Sn", "2g", 0, 0.5, 0.6227]], "relaxed_in": "r²SCAN", "before_relaxation": {"source": "a calculated one from the Alexandria database", "space_group": "P-4m2", "cell": {"a": 4.714, "c": 10.847}, "sites": [["Ba", "2g", 0, 0.5, 0.2439], ["Pd", "1a", 0, 0, 0], ["Pt", "1c", 0.5, 0.5, 0.5], ["Pt", "1d", 0, 0, 0.5], ["Pt", "2g", 0, 0.5, 0.8681], ["Sn", "1b", 0.5, 0.5, 0], ["Sn", "2g", 0, 0.5, 0.6211]]}}, "values": {"formation_energy_eV_per_atom": -0.748, "energy_above_hull_meV_per_atom": 71, "cohesive_energy_eV_per_atom": 4.82, "band_gap_eV": 0.0, "states_at_fermi_level_per_eV_per_atom": 0.53, "unenhanced_sommerfeld_coefficient_mJ_per_K2_per_mol_of_atoms": 1.25, "density_g_per_cm3": 10.72, "volume_Å3_per_atom": 23.5, "magnetic_order": "none", "formation_energy_with_spin_orbit_eV_per_atom": -0.717, "band_gap_with_spin_orbit_eV": 0.0, "states_at_fermi_level_with_spin_orbit_per_eV_per_atom": 0.54, "dimensions_of_bonding": 3, "is_polar": false, "nearest_neighbours_Å": {"Pt–Sn": 2.67, "Pd–Pt": 2.74, "Ba–Pt": 3.49}, "neighbours": {"Ba": "8 Pt (4 at 3.49 and 4 at 3.65 Å), 2 Pd at 3.52 Å and 6 Sn (2 at 3.52 and 4 at 3.59 Å) [1 more Sn at 4.16 Å]", "Pd": "4 Pt at 2.74 Å, 4 Sn at 3.28 Å and 4 Ba at 3.52 Å [distorted cuboctahedron]", "Pt1 and Pt2": "4 Sn at 2.68 Å, 4 Pt at 3.28 Å and 4 Ba at 3.65 Å", "Pt3": "3 Sn (1 at 2.67 and 2 at 2.74 Å), 2 Pd at 2.74 Å and 4 Ba at 3.49 Å", "Sn1": "4 Pt at 2.74 Å, 4 Pd at 3.28 Å and 4 Ba at 3.52 Å [distorted cuboctahedron]", "Sn2": "5 Pt (1 at 2.67 and 4 at 2.68 Å) and 4 Ba at 3.59 Å [1 more Ba at 4.16 Å]"}, "lowest_mixture_of_other_formulas": [{"formula": "BaPt2Sn2", "space_group": "P2_1/m", "share_of_atoms": 0.667, "formation_energy_eV_per_atom": -0.869, "structure_is_from": "OQMD"}, {"formula": "BaPt2", "space_group": "Fd-3m", "share_of_atoms": 0.2, "formation_energy_eV_per_atom": -0.863, "structure_is_from": "the Materials Project"}, {"formula": "Pd3Sn", "space_group": "Pm-3m", "share_of_atoms": 0.133, "formation_energy_eV_per_atom": -0.5, "structure_is_from": "the Materials Project"}], "energy_above_that_mixture_meV_per_atom": 71}, "notes_on_the_results": {"notes": ["No lower state came from starting with parallel spins."]}, "run_times": {"relaxation_and_ground_state": ["The learned potential PET-MAD, first guess at the structure, which DFT may not use (10 atoms): 9 s on 4 vCPUs (Intel Xeon).", "Our DFT code, r²SCAN single point, 5 runs (10 atoms): from 16 s (128 k-points, light settings) to 41 s (384 k-points) on 4 vCPUs (Intel Xeon), summing to 2.2 min.", "Our DFT code, r²SCAN relaxation (10 atoms, 192 k-points, 6 steps): 12 s on 16 vCPUs (AMD EPYC).", "Our DFT code, r²SCAN single point with band energies (10 atoms, 196 k-points, bands at 111 k-points): 33 s on 16 vCPUs (Intel Xeon).", "Our DFT code, r²SCAN single point with density of states (10 atoms, 147 k-points, 1,176-point k-mesh for the density of states): 49 s on 16 vCPUs (Intel Xeon).", "Our DFT code, r²SCAN+SOC single point with density of states (10 atoms, 147 k-points, 1,176-point k-mesh for the density of states): 1.7 min on 16 vCPUs (Intel Xeon).", "Together these used 62 vCPU-minutes."]}}